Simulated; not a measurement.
{"formula": "Ga3Pu(BO3)4", "space_group": "C2", "property": "relaxed structure and formation energy", "method": {"name": "r²SCAN+U (U = 1 eV on Pu)", "program": "dft", "known_error": "On 18 oxides and halides of Np and Pu in our tests, each left out of the fit of its elements' energies, it missed measured formation enthalpies by 0.04 eV per atom on average, but, partly against estimated enthalpies, it put some halides 0.05 to 0.27 too low."}, "notes": ["A learned potential took the relaxation's first steps, and DFT finished it. No distortion of lower symmetry was looked for, except any that an order of spins or orbitals brings, so the crystal may be unstable against one.", "The values with spin–orbit coupling rest on a further run, with no atom moved and the spins started along c. All the others leave it out.", "The hull is built from a list of measured and predicted phases of these elements, in the same method. Most of those were relaxed by a learned potential and then loosely by DFT, which in a few left the potential's cell as it was.", "The energies of the metals with a U, and of O₂, F₂ and Cl₂, each have a shift that is fitted to measured formation enthalpies.", "The density takes Pu's mass number as 244.", "A label such as Ga1 counts that element's sites, in the structure's order.", "Our list of phases has no other structure of this formula, so none was compared.", "The moments on plutonium are the spins alone, without the orbital moment, which opposes the spin and is usually as large or larger. The real moments on plutonium, and their order, may be quite different, or they may vanish. With five 5f electrons plutonium's real moment is about 1 μB at most, and with six it is zero, so a larger spin here doesn't mean a larger real moment.", "Plutonium has no stable isotope, so this crystal is radioactive.", "The formation energy isn't corrected for spin–orbit coupling.", "In our tests on NpO₂ and PuO₂, the gap in r²SCAN+U was 0.9 to 1.4 eV too narrow (against the measured gaps in McCleskey et al., J. Appl. Phys. 113, 013515, 2013).", "With spin–orbit coupling a gap in r²SCAN+U is usually too narrow, so it needn't be nearer the real one than the gap without.", "r²SCAN+U can choose the wrong magnetic order, or give one to a crystal that really has none."], "caution": "Some of these results are doubtful; see the notes after them.", "structure": {"cell": {"a": 7.36, "b": 9.578, "c": 6.02, "beta": 112.5}, "sites": [["Ga", "2a", 0, 0, 0], ["Ga", "4c", 0.2259, 0.3257, 0.5588], ["Pu", "2a", 0, 0.5384, 0], ["B", "2b", 0, 0.0516, 0.5], ["B", "2b", 0, 0.6064, 0.5], ["B", "4c", 0.224, 0.2713, 0.0578], ["O", "2b", 0, 0.1961, 0.5], ["O", "2b", 0, 0.4615, 0.5], ["O", "4c", 0.0721, 0.9786, 0.3527], ["O", "4c", 0.0903, 0.673, 0.3685], ["O", "4c", 0.1748, 0.3429, 0.2231], ["O", "4c", 0.2051, 0.1307, 0.0236], ["O", "4c", 0.2103, 0.8504, 0.0892]], "relaxed_in": "r²SCAN+U (U = 1 eV on Pu)", "before_relaxation": {"source": "a calculated one from the Alexandria database", "space_group": "R32", "cell": {"a": 9.603, "c": 7.608}, "sites": [["Ga", "9d", 0.5513, 0, 0], ["Pu", "3a", 0, 0, 0], ["B", "3b", 0, 0, 0.5], ["B", "9e", 0.4454, 0, 0.5], ["O", "9e", 0.5906, 0, 0.5], ["O", "9e", 0.8549, 0, 0.5], ["O", "18f", 0.0272, 0.215, 0.1865]]}}, "values": {"formation_energy_eV_per_atom": -2.627, "energy_above_hull_meV_per_atom": 7, "band_gap_eV": 1.95, "gap_is_direct": false, "least_direct_gap_eV": 1.98, "density_g_per_cm3": 5.83, "volume_Å3_per_atom": 9.8, "magnetic_order": "ferromagnetic", "kind_of_order_is_decided_in_this_method": false, "net_moment_μB_per_formula_unit": 5.0, "band_gap_with_spin_orbit_eV": 1.82, "dimensions_of_bonding": 3, "is_polar": true, "nearest_neighbours_Å": {"B–O": 1.36, "Ga–O": 1.92, "Pu–O": 2.38}, "neighbours": {"Ga1 and Ga2": "6 O at 1.92 to 2.03 Å [GaO₆ octahedron, angles 77 to 99°]", "Pu": "6 O (2 at 2.38, 2 at 2.40 and 2 at 2.43 Å) [distorted PuO₆ trigonal prism; 2 more O at 2.99 Å]", "B1, B2 and B3": "3 O at 1.36 to 1.39 Å", "O1, O2, O3 and O7": "1 B at 1.38 to 1.39 Å and 2 Ga at 1.99 to 2.03 Å", "O4, O5 and O6": "1 B at 1.36 to 1.37 Å, 1 Ga at 1.92 to 1.93 Å (B–O–Ga 133 to 136°) and 1 Pu at 2.38 to 2.43 Å"}, "shortest_distances_of_other_pairs_Å": {"Ga–Ga": 3.12, "Ga–Pu": 3.7}, "lowest_mixture_of_other_formulas": [{"formula": "GaBO3", "space_group": "R-3c", "share_of_atoms": 0.75, "formation_energy_eV_per_atom": -2.432, "structure_is_from": "the Materials Project"}, {"formula": "PuBO3", "space_group": "Cmcm", "share_of_atoms": 0.25, "formation_energy_eV_per_atom": -3.243, "structure_is_from": "OQMD"}], "energy_above_that_mixture_meV_per_atom": 7}, "notes_on_the_results": {"notes": ["The lowest orders that were compared lie within 1 meV per magnetic atom of each other, so in this method the crystal would order only below about 10 K, if at all, unless other pairs of spins couple more strongly.", "The crystal's relaxation began in space group R32 with 20 atoms in the primitive cell, and didn't keep that symmetry.", "Through its 6 O, each Ga shares edges with 2 Ga, and corners with 2 Pu and 6 B. Through its 6 O, Pu shares corners with 6 Ga and 6 B. Through its 3 O, B1 shares corners with 6 Ga. Through their 3 O, B2 and B3 each share corners with 4 Ga and 2 Pu.", "The formation energy is relative to α-Ga, Pu's fitted energy, α-rhombohedral B and O₂'s fitted energy.", "The magnetic order is undecided, since the lowest states are too close to rank with confidence.", "Occupations of the f shells' natural orbitals, out of 1 for each spin, with U = 1 eV on Pu: Pu, majority 0.99 × 5, 0.05, 0.04 and minority 0.04, 0.03, 0.02 × 4, 0.01. These 5f orbitals are found without spin–orbit coupling, which would mix them, so the real states are combinations of them.", "The electrons with a U may settle in several states, and this is the lowest that a search found in this cell. The orbitals with a U have less symmetry than the starting structure, and the atoms were free to follow. An order of f orbitals can distort a crystal far more here than it really does.", "The band gap is indirect, from Γ to the zone-boundary point k = (0, 0, 0.5). Both edges of the gap belong to the majority spin. The least direct gap within one spin lies at a point near k = (0.08, 0, 0.16). Here k is in the reciprocal axes of the conventional cell."]}, "run_times": {"relaxation_and_ground_state": ["The learned potential PET-OMat, first guess at the structure, which DFT may not use (20 atoms): 12 s on 4 vCPUs (AMD EPYC).", "r²SCAN+U single point, 11 runs (20 atoms, spin-polarised): from 35 s (3×3×3 k-mesh, light settings) to 3.5 min (45 k-points) on 4 vCPUs (Intel Xeon), summing to 20 min.", "r²SCAN+U single point, 8 runs (spin-polarised): from 30 s (40 atoms, 24 k-points, light settings) to 8.7 min (40 atoms, 108 k-points) on 16 vCPUs (Intel Xeon), summing to 16 min.", "r²SCAN+U search for the lowest filling of the orbitals, 3 runs (20 atoms, spin-polarised, light settings): from 49 s to 8.2 min (both of those: 18 k-points) on 4 vCPUs (Intel Xeon), summing to 14 min.", "r²SCAN+U relaxation, 2 runs (20 atoms, spin-polarised): 3.6 min (45 k-points, 8 steps) and 4.2 min (54 k-points, 9 steps) on 16 vCPUs (Intel Xeon).", "r²SCAN+U single point with band energies, 3 runs (20 atoms, spin-polarised): from 36 s (36 k-points, bands at 18 k-points) to 1.9 min (6×6×6 k-mesh, bands at 21 k-points) on 16 vCPUs (Intel Xeon), summing to 4.4 min.", "r²SCAN+U+SOC single point with band energies, 2 runs (20 atoms, 36 k-points): 5.3 min (bands at 18 k-points) and 32 min (with a search for the band edges over many further k-points) on 16 vCPUs (Intel Xeon).", "Together these used 20 vCPU-hours."]}}